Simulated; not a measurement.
{"formula": "Zr5MoN6", "space_group": "C2/m", "property": "Bader charges", "method": {"name": "r²SCAN, with Bader's analysis of the density", "program": "our DFT code", "known_error": "In our tests on over 100 crystals, our DFT code's and VASP's mean charges of an element differed by 0.01 e in the median, and by about 0.3 e at most, in perchlorates, where our DFT code's match a calculation with all the electrons."}, "notes": ["A Bader charge is not an oxidation state: in a salt it's usually smaller, and in an alloy it also counts how the atoms share the space.", "Our own script averages the atoms' charges, and gives any maximum of the density on a bond between two like atoms of a non-metal or metalloid to those atoms.", "Electrons between the atoms, as in an electride, count as an atom's unless the density has a maximum there."], "values": {"mean_charges_e": {"Zr": 2.05, "Mo": 1.17, "N": -1.9}, "mean_basin_volumes_Å3": {"Zr": 11.0, "Mo": 13.7, "N": 12.0}}, "structure": {"cell": {"a": 5.568, "b": 9.664, "c": 5.543, "beta": 109.32}, "sites": [["Zr", "2a", 0, 0, 0], ["Zr", "4g", 0, 0.3408, 0], ["Zr", "4h", 0, 0.1658, 0.5], ["Mo", "2d", 0, 0.5, 0.5], ["N", "4i", 0.2447, 0, 0.7475], ["N", "8j", 0.2466, 0.1701, 0.2469]], "relaxed_in": "r²SCAN", "starting_structure": "a calculated one from the Alexandria database"}, "ground_state": {"method": "r²SCAN", "program": "our DFT code", "energy_above_hull_meV_per_atom": 65, "magnetic_order": "none"}, "run_times": {"this_property": ["Our DFT code, r²SCAN single point with Bader charges (12 atoms, 600 k-points): 15 s on 16 vCPUs (AMD EPYC)."]}}